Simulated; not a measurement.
{"series": "A surface atom hands back one end group and leaves with two (the surface: Si(111), with one H on each top Si atom; the site: 1; the atom's end groups: X₃; the atom's bonds to the solid: 1; the added atom: Si; the group that moves: X)", "what_changes": "the halogen X", "about": "These values are gathered from the members' own records, and the series may have further members that aren't given here. A pair of members is compared in the methods that have both. The methods disagree on it if two put it in opposite orders, each by more than any stated margin, and it's otherwise too close to tell if one is within that margin. Signs are counted likewise. A percentage is null where the mean size is within the margin. Agreement between methods doesn't show that they're right.", "quantities": [{"quantity": "the barrier from the lowest earlier minimum on the surface to the saddle, in eV", "methods_and_checks": ["Plane-wave PAW DFT on slabs in the DFT code, with no zero-point terms. A learned potential proposed the structures, r²SCAN+rVV10 converged them, and any other method is a single point on those. Against seven measured activation energies of eliminations from silanes, halodisilanes and germanes in the gas, r²SCAN+rVV10 with zero-point terms was off by 0.18 eV on average (8%), and missed our mark on the changes between like reactions (0.28 eV off, or about 100% of their mean size). On those molecules ωB97M-V (7%) and CCSD(T) (5%) met our marks. Taking SiF₂, SiCl₂, GeCl₂ or GeBr₂ out of a whole dimer on a perfect (100) terrace needed about twice the energy that their measured desorption temperatures imply (2.1 eV or 93% more, for an assumed prefactor of 10¹⁴ per second), which missed our mark, so a real face probably loses them by another route. RPBE has no dispersion term, so can put a state that dispersion binds, as it does a large adsorbed molecule, far too high. The methods' agreement is therefore also counted without it. A value “on a cluster” is a hybrid's on the slab, corrected to the named method on a cluster that is cut from it, and so isn't independent of that hybrid's."], "members": [{"member": "F", "r²SCAN+rVV10": 2.25, "CCSD(T) on a cluster": 2.38, "HSE06-D3(BJ)": 2.29, "rev-vdW-DF2": 2.0, "RPBE": 2.11, "ωB97M-V": 2.13}, {"member": "Cl", "r²SCAN+rVV10": 1.92, "CCSD(T) on a cluster": 2.06, "HSE06-D3(BJ)": 1.93, "rev-vdW-DF2": 1.67, "RPBE": 1.71, "ωB97M-V": 1.9}, {"member": "Br", "r²SCAN+rVV10": 1.72, "CCSD(T) on a cluster": 1.87, "HSE06-D3(BJ)": 1.73, "rev-vdW-DF2": 1.48, "RPBE": 1.49, "ωB97M-V": 1.75}], "agreement": {"margin": 0.03, "all methods but CCSD(T) on a cluster and RPBE": {"on_each_member's_sign": {"agree": 3, "disagree": 0}, "on_each_pair's_order": {"agree": 3, "disagree": 0}}, "all methods": {"on_each_member's_sign": {"agree": 3, "disagree": 0}, "on_each_pair's_order": {"agree": 3, "disagree": 0}}, "HSE06-D3(BJ) against r²SCAN+rVV10": {"on_each_member's_sign": {"agree": 3, "disagree": 0}, "on_each_pair's_order": {"agree": 3, "disagree": 0}, "mean_difference": 0.02, "mean_absolute_difference_as_percent_of_the_mean_size": 1.0, "mean_absolute_difference_in_changes_between_members_as_percent_of_their_mean_size": 5.7}, "rev-vdW-DF2 against r²SCAN+rVV10": {"on_each_member's_sign": {"agree": 3, "disagree": 0}, "on_each_pair's_order": {"agree": 3, "disagree": 0}, "mean_difference": -0.247, "mean_absolute_difference_as_percent_of_the_mean_size": 12.6, "mean_absolute_difference_in_changes_between_members_as_percent_of_their_mean_size": 1.9}, "ωB97M-V against r²SCAN+rVV10": {"on_each_member's_sign": {"agree": 3, "disagree": 0}, "on_each_pair's_order": {"agree": 3, "disagree": 0}, "mean_difference": -0.0367, "mean_absolute_difference_as_percent_of_the_mean_size": 2.9, "mean_absolute_difference_in_changes_between_members_as_percent_of_their_mean_size": 28.3}, "CCSD(T) on a cluster against r²SCAN+rVV10": {"on_each_member's_sign": {"agree": 3, "disagree": 0}, "on_each_pair's_order": {"agree": 3, "disagree": 0}, "mean_difference": 0.14, "mean_absolute_difference_as_percent_of_the_mean_size": 7.1, "mean_absolute_difference_in_changes_between_members_as_percent_of_their_mean_size": 3.8}, "RPBE against r²SCAN+rVV10": {"on_each_member's_sign": {"agree": 3, "disagree": 0}, "on_each_pair's_order": {"agree": 3, "disagree": 0}, "mean_difference": -0.193, "mean_absolute_difference_as_percent_of_the_mean_size": 9.8, "mean_absolute_difference_in_changes_between_members_as_percent_of_their_mean_size": 17.0}}}, {"quantity": "the largest rise on the whole way from the reactants to the products, any desorption included, in eV", "methods_and_checks": ["Plane-wave PAW DFT on slabs in the DFT code, with no zero-point terms. A learned potential proposed the structures, r²SCAN+rVV10 converged them, and any other method is a single point on those. Against seven measured activation energies of eliminations from silanes, halodisilanes and germanes in the gas, r²SCAN+rVV10 with zero-point terms was off by 0.18 eV on average (8%), and missed our mark on the changes between like reactions (0.28 eV off, or about 100% of their mean size). On those molecules ωB97M-V (7%) and CCSD(T) (5%) met our marks. Taking SiF₂, SiCl₂, GeCl₂ or GeBr₂ out of a whole dimer on a perfect (100) terrace needed about twice the energy that their measured desorption temperatures imply (2.1 eV or 93% more, for an assumed prefactor of 10¹⁴ per second), which missed our mark, so a real face probably loses them by another route. RPBE has no dispersion term, so can put a state that dispersion binds, as it does a large adsorbed molecule, far too high. The methods' agreement is therefore also counted without it. A value “on a cluster” is a hybrid's on the slab, corrected to the named method on a cluster that is cut from it, and so isn't independent of that hybrid's."], "members": [{"member": "F", "r²SCAN+rVV10": 2.39, "CCSD(T) on a cluster": 2.38, "HSE06-D3(BJ)": 2.41, "rev-vdW-DF2": 2.0, "RPBE": 2.11, "ωB97M-V": 2.13}, {"member": "Cl", "r²SCAN+rVV10": 2.0, "CCSD(T) on a cluster": 2.06, "HSE06-D3(BJ)": 2.14, "rev-vdW-DF2": 1.69, "RPBE": 1.71, "ωB97M-V": 1.9}, {"member": "Br", "r²SCAN+rVV10": 1.8, "CCSD(T) on a cluster": 1.87, "HSE06-D3(BJ)": 2.01, "rev-vdW-DF2": 1.51, "RPBE": 1.49, "ωB97M-V": 1.75}], "agreement": {"margin": 0.03, "all methods but CCSD(T) on a cluster and RPBE": {"on_each_member's_sign": {"agree": 3, "disagree": 0}, "on_each_pair's_order": {"agree": 3, "disagree": 0}}, "all methods": {"on_each_member's_sign": {"agree": 3, "disagree": 0}, "on_each_pair's_order": {"agree": 3, "disagree": 0}}, "HSE06-D3(BJ) against r²SCAN+rVV10": {"on_each_member's_sign": {"agree": 3, "disagree": 0}, "on_each_pair's_order": {"agree": 3, "disagree": 0}, "mean_difference": 0.123, "mean_absolute_difference_as_percent_of_the_mean_size": 6.0, "mean_absolute_difference_in_changes_between_members_as_percent_of_their_mean_size": 32.2}, "rev-vdW-DF2 against r²SCAN+rVV10": {"on_each_member's_sign": {"agree": 3, "disagree": 0}, "on_each_pair's_order": {"agree": 3, "disagree": 0}, "mean_difference": -0.33, "mean_absolute_difference_as_percent_of_the_mean_size": 16.0, "mean_absolute_difference_in_changes_between_members_as_percent_of_their_mean_size": 16.9}, "ωB97M-V against r²SCAN+rVV10": {"on_each_member's_sign": {"agree": 3, "disagree": 0}, "on_each_pair's_order": {"agree": 3, "disagree": 0}, "mean_difference": -0.137, "mean_absolute_difference_as_percent_of_the_mean_size": 6.6, "mean_absolute_difference_in_changes_between_members_as_percent_of_their_mean_size": 35.6}, "CCSD(T) on a cluster against r²SCAN+rVV10": {"on_each_member's_sign": {"agree": 3, "disagree": 0}, "on_each_pair's_order": {"agree": 3, "disagree": 0}, "mean_difference": 0.04, "mean_absolute_difference_as_percent_of_the_mean_size": 2.3, "mean_absolute_difference_in_changes_between_members_as_percent_of_their_mean_size": 13.6}, "RPBE against r²SCAN+rVV10": {"on_each_member's_sign": {"agree": 3, "disagree": 0}, "on_each_pair's_order": {"agree": 3, "disagree": 0}, "mean_difference": -0.293, "mean_absolute_difference_as_percent_of_the_mean_size": 14.2, "mean_absolute_difference_in_changes_between_members_as_percent_of_their_mean_size": 5.1}}}, {"quantity": "the reaction energy, in eV", "methods_and_checks": ["Plane-wave PAW DFT on slabs in the DFT code, with no zero-point terms. A learned potential proposed the structures, r²SCAN+rVV10 converged them, and any other method is a single point on those. Against seven measured activation energies of eliminations from silanes, halodisilanes and germanes in the gas, r²SCAN+rVV10 with zero-point terms was off by 0.18 eV on average (8%), and missed our mark on the changes between like reactions (0.28 eV off, or about 100% of their mean size). On those molecules ωB97M-V (7%) and CCSD(T) (5%) met our marks. Taking SiF₂, SiCl₂, GeCl₂ or GeBr₂ out of a whole dimer on a perfect (100) terrace needed about twice the energy that their measured desorption temperatures imply (2.1 eV or 93% more, for an assumed prefactor of 10¹⁴ per second), which missed our mark, so a real face probably loses them by another route. RPBE has no dispersion term, so can put a state that dispersion binds, as it does a large adsorbed molecule, far too high. The methods' agreement is therefore also counted without it. A value “on a cluster” is a hybrid's on the slab, corrected to the named method on a cluster that is cut from it, and so isn't independent of that hybrid's."], "members": [{"member": "F", "r²SCAN+rVV10": 2.39, "CCSD(T) on a cluster": 2.22, "HSE06-D3(BJ)": 2.41, "rev-vdW-DF2": 1.98, "RPBE": 1.62, "ωB97M-V": 2.03}, {"member": "Cl", "r²SCAN+rVV10": 2.0, "CCSD(T) on a cluster": 1.93, "HSE06-D3(BJ)": 2.14, "rev-vdW-DF2": 1.69, "RPBE": 1.05, "ωB97M-V": 1.8}, {"member": "Br", "r²SCAN+rVV10": 1.8, "CCSD(T) on a cluster": 1.78, "HSE06-D3(BJ)": 2.01, "rev-vdW-DF2": 1.51, "RPBE": 0.8, "ωB97M-V": 1.65}], "agreement": {"margin": 0.03, "all methods but CCSD(T) on a cluster and RPBE": {"on_each_member's_sign": {"agree": 3, "disagree": 0}, "on_each_pair's_order": {"agree": 3, "disagree": 0}}, "all methods": {"on_each_member's_sign": {"agree": 3, "disagree": 0}, "on_each_pair's_order": {"agree": 3, "disagree": 0}}, "HSE06-D3(BJ) against r²SCAN+rVV10": {"on_each_member's_sign": {"agree": 3, "disagree": 0}, "on_each_pair's_order": {"agree": 3, "disagree": 0}, "mean_difference": 0.123, "mean_absolute_difference_as_percent_of_the_mean_size": 6.0, "mean_absolute_difference_in_changes_between_members_as_percent_of_their_mean_size": 32.2}, "rev-vdW-DF2 against r²SCAN+rVV10": {"on_each_member's_sign": {"agree": 3, "disagree": 0}, "on_each_pair's_order": {"agree": 3, "disagree": 0}, "mean_difference": -0.337, "mean_absolute_difference_as_percent_of_the_mean_size": 16.3, "mean_absolute_difference_in_changes_between_members_as_percent_of_their_mean_size": 20.3}, "ωB97M-V against r²SCAN+rVV10": {"on_each_member's_sign": {"agree": 3, "disagree": 0}, "on_each_pair's_order": {"agree": 3, "disagree": 0}, "mean_difference": -0.237, "mean_absolute_difference_as_percent_of_the_mean_size": 11.5, "mean_absolute_difference_in_changes_between_members_as_percent_of_their_mean_size": 35.6}, "CCSD(T) on a cluster against r²SCAN+rVV10": {"on_each_member's_sign": {"agree": 3, "disagree": 0}, "on_each_pair's_order": {"agree": 3, "disagree": 0}, "mean_difference": -0.0867, "mean_absolute_difference_as_percent_of_the_mean_size": 4.2, "mean_absolute_difference_in_changes_between_members_as_percent_of_their_mean_size": 25.4}, "RPBE against r²SCAN+rVV10": {"on_each_member's_sign": {"agree": 3, "disagree": 0}, "on_each_pair's_order": {"agree": 3, "disagree": 0}, "mean_difference": -0.907, "mean_absolute_difference_as_percent_of_the_mean_size": 43.9, "mean_absolute_difference_in_changes_between_members_as_percent_of_their_mean_size": 39.0}}}]}